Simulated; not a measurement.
{"step": "MoOCl4* → MoCl4* + O*", "face": "β-Mo₂N(001)", "about": "Part of a network of reactions for the thermal atomic layer deposition of Mo2N on itself. The slab was cut from the crystal at rev-vdW-DF2's lattice (a = 4.244, c = 7.987 Å), and is 10.3 Å thick, with its lowest 67% of atoms held and Mo and N outermost. In rev-vdW-DF2 it had the lowest surface energy of 12 endings with the film's own formula, of 8 low-index faces that aren't polar, each in its smallest cell. In rev-vdW-DF2's tests of this slab with Cl, CO and an adatom, a finer k-mesh than the energies' moved an energy of adsorption by up to 0.03 eV (1.3%), a wider cell (where the site was the same) by 0.01 eV (0.4%), and more held layers by 0.01 eV (0.6%), where the percentages are of those energies' mean size. In rev-vdW-DF2 3.5% of the bulk crystal's phonon modes are imaginary, down to 125i cm⁻¹, so it may distort, though this slab didn't. By that functional's static energies this ending would take up more N wherever the film is stable, so a lone fragment here binds to a face that would probably be partly covered. Vibrations are taken on a rigid slab, so by the reduced mass the stretch of a bond to one of its N, other than H's, can be a quarter or more too low. The film is taken to be this form of the crystal, though it may grow in another, or be amorphous.", "method": "Plane-wave PAW DFT in our DFT code. rev-vdW-DF2 made the structures and vibrations, from starts that learned potentials proposed, and r²SCAN+rVV10, optB88-vdW and RPBE are single points on those structures. optB88-vdW is close kin to rev-vdW-DF2, so their agreement shows little, and RPBE has no dispersion, so it binds large fragments too weakly. A star marks what is adsorbed. Each fragment is alone in its cell on a clean face, where a film that grows is crowded and rough. Energies are electronic, with no zero-point energy unless they say so. The slab is Mo72N36, with its lowest 72 atoms held, in a cell of 1.08 nm² by 27.5 Å, with a dipole correction. Its k-mesh is 2×2 shifted for structures and 3×3 shifted for energies, which are extrapolated from a Gaussian smearing of 0.2 eV. Each energy had a search for lower electronic states. rev-vdW-DF2's also tested for a magnet, and the other methods have spin only where it found one. Wavenumbers are with the slab held still, so by the reduced mass the stretch of a bond to one of its atoms is too low, by up to about half where that atom is much the lighter. Reactants and products are each at their lowest found, and apart, from runs that aren't among those timed here. For a metal complex that any cycle doses, a whole silane, H2, O2, O3 and N2O, that is only among the forms in which it lands from the gas. Free molecules and solids were relaxed in rev-vdW-DF2 too, in cells and meshes of their own, and each method has one cutoff for them and the slab. Atoms count as bonded within 1.22 times the sum of their covalent radii plus 0.1 Å, and hollows of different stacking aren't told apart.", "search": "The learned potential PET-MAD began 18 scans and 40 guesses with the bonds half made, and refined the lowest, which it also tried at 24 other places. Another learned potential climbed from 32 copies of the lowest tops. DFT tried 4 of the lowest paths, and a lower one may exist. Moves between sites and conformers are taken to be faster than the step. One calculator jumped between all these structures, which is the likely cause of any warning on its trajectory's energy.", "known_errors": ["Against 15 barriers of small molecules on Ru, Rh, Ir and NiAl, derived from measurements (three are those of functionals that match molecular beams, one of them RPBE), the mean absolute error was 0.41 eV (46% of the mean size) in rev-vdW-DF2, 0.50 (55%) in r²SCAN+rVV10, 0.35 (39%) in optB88-vdW and 0.16 (18%) in RPBE. On average rev-vdW-DF2 put the 7 from the gas 0.56 eV (77%) too low, the 5 splittings on the surface 0.29 eV (31%) too low and the 3 recombinations 0.28 eV (22%) too high. In rev-vdW-DF2, 29 differences between them of over 0.2 eV (0.87 on average) were 58% off, and 86% had the right sign. So rev-vdW-DF2 missed our pass mark (0.2 eV and 25%, with differences under 50% off and 85% right in sign). RPBE met it. Trends between faces are barely tested. No measured case had a halogen, a precursor or a large ligand, or was on Mo or a silicide.", "In all 26 whole reactions that were checked against tabulated enthalpies (of metal halides, carbonyls and RuO₄), all four methods put the way from the gaseous precursor to the film too far uphill, by a mean 1.6 to 1.9 eV a molecule (47% to 57% of the mean size). Their spread doesn't show this error, and how it's shared among the steps is unknown.", "A random 162 steps were searched again on PET-MAD alone, about three times as hard and from another seed. In rev-vdW-DF2 its top was over 0.1 eV lower (about 14% of a typical barrier) in 24, and that much higher in 11. Only 10 of the lower ones were converged saddles that lead to the products, and those were at most 0.5 eV lower.", "As a test of the program alone, VASP made r²SCAN+rVV10 single points on the same structures for 1099 steps of smaller fragments without spin. Its barriers differed from our DFT code's by a mean 0.004 eV (0.6% of their mean size), and by at most 0.03."], "outcome": "The top is a saddle that was converged on DFT's forces, with a negative curvature along its mode. DFT relaxations from its two sides gave the structures before and after it. Those could stop at 0.05 eV/Å, so either may be a shelf and no true minimum.", "top_above_the_reactants_eV": {"rev-vdW-DF2": 1.47, "r²SCAN+rVV10": 1.34, "optB88-vdW": 1.4, "RPBE": 1.56, "range": "0.22 eV, 15% of their mean size (0.13 eV without RPBE)"}, "top_above_the_free_molecule_eV": {"rev-vdW-DF2": -4.83, "r²SCAN+rVV10": -5.65, "optB88-vdW": -4.91, "RPBE": -2.78, "range": "2.87 eV, 63% of their mean size (0.82 eV without RPBE)", "signs": "agree"}, "reaction_energy_eV": {"rev-vdW-DF2": -0.15, "r²SCAN+rVV10": -0.52, "optB88-vdW": -0.34, "RPBE": 0.06, "range": "0.58 eV, 217% of their mean size (0.37 eV without RPBE)", "signs": "differ, but only by RPBE's"}, "rates": {"about": "By transition-state theory, at kT/h over the highest in free energy of the top and the two sides, with no tunnelling, diffusion or count of equivalent paths. Where two fragments meet, a constant is per site, and is to be multiplied by both coverages. The adsorbate's atoms vibrate harmonically on a rigid slab, with imaginary modes and those under 50 cm⁻¹ raised to that, which understates the entropy of what is loosely bound.", "°C": [200, 300, 400], "forward": {"rev-vdW-DF2_zero_point_change_to_the_top_eV": -0.03, "rev-vdW-DF2_prefactor_over_the_top_at_300_°C_per_s": "9.8e+12", "log10_rate_constant_per_s": {"rev-vdW-DF2": [-2.3, 0.4, 2.3], "r²SCAN+rVV10": [-1.0, 1.5, 3.3], "optB88-vdW": [-1.6, 1.0, 2.8], "RPBE": [-3.3, -0.4, 1.6], "range": [2.3, 1.9, 1.7], "range_without_RPBE": [1.3, 1.1, 1.0]}}, "backward": {"rev-vdW-DF2_zero_point_change_to_the_top_eV": 0.0, "rev-vdW-DF2_prefactor_over_the_top_at_300_°C_per_s": "4.8e+12", "log10_rate_constant_per_s": {"rev-vdW-DF2": [-4.5, -1.5, 0.6], "r²SCAN+rVV10": [-7.1, -3.6, -1.2], "optB88-vdW": [-5.8, -2.5, -0.3], "RPBE": [-3.3, -0.5, 1.5], "range": [3.8, 3.1, 2.7], "range_without_RPBE": [2.6, 2.1, 1.8]}}, "from_the_gas": {"about": "Of an ideal gas that is trapped at every collision, and then either leaves or takes this step, on 15 sites a nm².", "collisions_per_site_and_s_at_10_Pa": [5100.0, 4600.0, 4300.0], "log10_chance_per_collision": {"rev-vdW-DF2": [0.0, 0.0, 0.0], "r²SCAN+rVV10": [0.0, 0.0, 0.0], "optB88-vdW": [0.0, 0.0, 0.0], "RPBE": [0.0, 0.0, 0.0], "range": [0.0, 0.0, 0.0], "range_without_RPBE": [0.0, 0.0, 0.0]}}}, "in_rev-vdW-DF2": {"apart": {"MoOCl4*": "Mo to 4 Mo; Cl to 1 Mo (×3); O to 1 Mo", "MoCl4*": "Mo to 1 Mo; Cl to 1 Mo (×4)", "O*": "O to 3 Mo"}, "along_the_path": {"before": {"eV_against_the_top_on_the_structures_mesh": -1.45, "parting_Mo1–O6_Å": 1.82, "bonded": "Mo to 4 Mo; Cl to 1 Mo (×3); O to 1 Mo"}, "top": {"eV_against_the_top_on_the_structures_mesh": 0.0, "parting_Mo1–O6_Å": 2.35, "bonded": "Mo to 4 Mo; Cl to 1 Mo (×3); O to 2 Mo"}, "after": {"eV_against_the_top_on_the_structures_mesh": -1.08, "parting_Mo1–O6_Å": 3.56, "bonded": "Mo to 4 Mo; Cl to 1 Mo (×3); O to 3 Mo"}}, "at_the_top": {"bonds_to_the_slab_Å": {"Mo1–Mo(s)": [2.53, 2.89, 3.13, 3.43], "Cl2–Mo(s)": [2.48], "Cl4–Mo(s)": [2.44], "Cl5–Mo(s)": [2.43], "O6–Mo(s)": [1.94, 2.25]}, "own_bonds_Å": {"Mo1–Cl2": 2.48, "Mo1–Cl3": 2.34, "Mo1–Cl4": 2.47, "Mo1–Cl5": 2.44, "Mo1–O6": 2.35}, "bader_charge_e": -1.79, "bader_charges_e": {"Mo1": 1.28, "Cl2": -0.53, "Cl3": -0.49, "Cl4": -0.53, "Cl5": -0.52, "O6": -0.98}, "work_function_eV": {"clean": 4.15, "with_it": 5.5}, "d_band_centre_of_the_bonded_atoms_when_clean_eV": -0.31, "moment_of_the_cell_μB": 0.35, "largest_move_of_a_slab_atom_Å": 0.44, "wavenumbers_cm-1": "174i 51 59 100 103 142 146 166 175 201 230 238 249 272 281 296 347 545", "structure_Å": "Mo1 0.00 0.00 1.82; Cl2 1.81 1.64 2.26; Cl3 -0.56 -0.55 4.03; Cl4 1.90 -1.54 2.18; Cl5 -1.53 1.88 2.08; O6 -1.92 -1.25 1.29; Mo(s) -0.80 -1.14 -0.29; Mo(s) 2.10 1.80 -0.20; Mo(s) -0.79 1.87 -0.23; Mo(s) 2.10 -1.12 -0.21; Mo(s) -3.63 -1.21 -0.17"}}, "doubts": ["Some of these results are doubtful; see the notes after them."], "notes_on_the_results": {"doubts": ["MoCl4* has a moment in r²SCAN+rVV10 that differs from rev-vdW-DF2's by over 2 μB, so that energy may include the slab's own magnetism.", "The top has a moment in r²SCAN+rVV10 that differs from rev-vdW-DF2's by over 2 μB, so that energy may include the slab's own magnetism.", "On PET-MAD the molecule broke as it landed in 95 of 112 tries, so it probably also has a faster way to split than this one."]}, "run_times": ["a search for a fragment's poses with the learned potential PET-MAD (114 atoms): 1,394 s on 16 vCPUs (AMD EPYC).", "a search for a step's saddles with the learned potential PET-MAD (114 atoms): 3,702 s on 16 vCPUs (Intel Xeon).", "rev-vdW-DF2 search for a saddle and its ends in our DFT code, with the learned potential PET-MAD choosing the steps, 2 runs (114 atoms): 1,932 to 2,477 s each on 16 vCPUs (AMD EPYC, Intel Xeon).", "rev-vdW-DF2 relaxation of a slab in our DFT code (108 atoms): 56 s on 16 vCPUs (AMD EPYC).", "rev-vdW-DF2 single point on a slab in our DFT code, with a search for lower electronic states, 3 runs (108 to 114 atoms): 31 to 1,487 s each on 16 vCPUs (AMD EPYC, Intel Xeon).", "r²SCAN+rVV10 single point on a slab in our DFT code, with a search for lower electronic states (108 atoms): 227 s on 16 vCPUs (AMD EPYC).", "optB88-vdW single point on a slab in our DFT code, with a search for lower electronic states (108 atoms): 95 s on 16 vCPUs (Intel Xeon).", "RPBE single point on a slab in our DFT code, with a search for lower electronic states (108 atoms): 122 s on 16 vCPUs (Intel Xeon).", "searches for saddles and their ends with a learned potential, and not DFT (114 atoms): 24 s on one shared H100.", "r²SCAN+rVV10 single point on a slab in our DFT code, with a search for lower electronic states (114 atoms): 2,699 s on 32 vCPUs (Intel Xeon).", "optB88-vdW single point on a slab in our DFT code, with a search for lower electronic states (114 atoms): 583 s on 32 vCPUs (Intel Xeon).", "RPBE single point on a slab in our DFT code, with a search for lower electronic states (114 atoms): 568 s on 32 vCPUs (Intel Xeon).", "rev-vdW-DF2 force constants of an adsorbate by finite differences in our DFT code (114 atoms): 2,213 s on 16 vCPUs (Intel Xeon)."]}